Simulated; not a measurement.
{"formula": "Ti2AuZn", "space_group": "P4/mmm", "property": "relaxed structure and formation energy", "method": {"name": "r²SCAN", "program": "our DFT code", "known_error": "On alloys and other crystals with few anions or none in our tests, it missed measured formation enthalpies by 0.05 eV per atom and volumes by 1.5% on average. Its competing phases and elements may have used any of our builds. Put on one zero, their energies agreed within 0.13 meV per atom in nine of ten, but about one magnetic run in fifty ended in another state."}, "notes": ["A learned potential took the relaxation's first steps, and DFT finished it. No distortion of lower symmetry was looked for, except any that an order of spins or orbitals brings, so the crystal may be unstable against one.", "The values with spin–orbit coupling rest on a further run, with no atom moved and the spins started along c. All the others leave it out. In our tests on six compounds, our DFT code and VASP differed by 0.01 eV per atom on average in the coupling's effect on the formation energy.", "The hull is built from a list of measured and predicted phases of these elements, in the same method. Most of those were relaxed by a learned potential and then loosely by DFT, which in a few left the potential's cell as it was.", "In our tests the cohesive energies of 22 transition metals missed by 0.4 eV per atom on average, and a compound carries its elements' errors in proportion.", "The states at the Fermi level are averaged over about 0.1 eV.", "The formation energy is relative to ω-Ti (lower in r²SCAN than its usual form), fcc Au and hcp Zn.", "Our list of phases has no other structure of this formula, so none was compared.", "r²SCAN can give a metal moments that are too large, or that the real one lacks, and can choose the wrong order."], "values": {"formation_energy_eV_per_atom": -0.381, "energy_above_hull_meV_per_atom": 4, "cohesive_energy_eV_per_atom": 3.95, "band_gap_eV": 0.0, "states_at_fermi_level_per_eV_per_atom": 0.6, "unenhanced_sommerfeld_coefficient_mJ_per_K2_per_mol_of_atoms": 1.41, "density_g_per_cm3": 9.23, "volume_Å3_per_atom": 16.1, "magnetic_order": "antiferromagnetic", "kind_of_order_is_decided_in_this_method": true, "net_moment_μB_per_formula_unit": 0.0, "formation_energy_with_spin_orbit_eV_per_atom": -0.41, "band_gap_with_spin_orbit_eV": 0.0, "states_at_fermi_level_with_spin_orbit_per_eV_per_atom": 0.59, "dimensions_of_bonding": 3, "is_polar": false, "nearest_neighbours_Å": {"Ti–Au": 2.83, "Ti–Zn": 2.83}, "neighbours": {"Ti": "4 Au at 2.83 Å, 4 Zn at 2.83 Å and 4 Ti at 2.84 Å [cuboctahedron]", "Au": "8 Ti at 2.83 Å and 4 Zn at 2.84 Å [cuboctahedron]", "Zn": "8 Ti at 2.83 Å and 4 Au at 2.84 Å [cuboctahedron]"}, "lowest_mixture_of_other_formulas": [{"formula": "TiAu", "space_group": "Pmma", "share_of_atoms": 0.375, "formation_energy_eV_per_atom": -0.478, "structure_is_from": "the Materials Project"}, {"formula": "TiZn2", "space_group": "P6_3/mmc", "share_of_atoms": 0.375, "formation_energy_eV_per_atom": -0.29, "structure_is_from": "the Materials Project"}, {"formula": "Ti3Au", "space_group": "Pm-3n", "share_of_atoms": 0.25, "formation_energy_eV_per_atom": -0.387, "structure_is_from": "the Materials Project"}], "energy_above_that_mixture_meV_per_atom": 4}, "structure": {"cell": {"a": 4.012, "c": 4}, "sites": [["Ti", "2e", 0, 0.5, 0.5], ["Au", "1a", 0, 0, 0], ["Zn", "1c", 0.5, 0.5, 0]], "relaxed_in": "r²SCAN", "before_relaxation": {"source": "a calculated one from the Alexandria database", "space_group": "P4/mmm", "cell": {"a": 4.045, "c": 4.003}, "sites": [["Ti", "2e", 0, 0.5, 0.5], ["Au", "1a", 0, 0, 0], ["Zn", "1c", 0.5, 0.5, 0]]}}, "run_times": {"relaxation_and_ground_state": ["The learned potential PET-MAD, first guess at the structure, which DFT may not use (4 atoms): 11 s on 4 vCPUs (AMD EPYC).", "Our DFT code, r²SCAN single point, 12 runs: from 4 s (4 atoms, 128 k-points, spin-polarised) to 33 s (16 atoms, 180 k-points, spin-polarised, light settings) on 4 vCPUs (AMD EPYC), summing to 2.4 min.", "Our DFT code, r²SCAN single point, 6 runs (spin-polarised): from 9 s (16 atoms, 192 k-points, light settings) to 43 s (16 atoms, 864 k-points) on 16 vCPUs (AMD EPYC), summing to 1.8 min.", "Our DFT code, r²SCAN relaxation (4 atoms, 588 k-points, spin-polarised, 5 steps): 8 s on 4 vCPUs (AMD EPYC).", "Our DFT code, r²SCAN relaxation, 4 runs (spin-polarised): from 19 s (4 atoms, 3,456 k-points, 5 steps) to 33 s (8 atoms, 1,728 k-points, 4 steps) on 16 vCPUs (AMD EPYC), summing to 1.7 min.", "Our DFT code, r²SCAN single point (8 atoms, 384 k-points, spin-polarised, light settings): 45 s on 4 vCPUs (AMD EPYC).", "Our DFT code, r²SCAN single point with band energies (8 atoms, 1,728 k-points, bands at 160 k-points, spin-polarised): 26 s on 16 vCPUs (AMD EPYC).", "Our DFT code, r²SCAN single point with density of states (8 atoms, 144 k-points, 1,152-point k-mesh for the density of states, spin-polarised): 17 s on 16 vCPUs (AMD EPYC).", "Our DFT code, r²SCAN+SOC single point with density of states (8 atoms, 144 k-points, 1,152-point k-mesh for the density of states): 27 s on 16 vCPUs (AMD EPYC).", "Together these used 88 vCPU-minutes."]}}